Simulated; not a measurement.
{"formula": "Ca2GaAlO5", "space_group": "Ima2", "property": "spin–orbit splittings at the band edges", "method": {"name": "r²SCAN with spin–orbit coupling", "program": "dft", "known_error": "In our tests on 11 semiconductors with no atom heavier than tellurium, r²SCAN's split-off energies were typically 5% under the measured ones (in Carrier and Wei, arXiv:cond-mat/0403409), while its gaps are usually too narrow, and its spin splittings have had only one test against measurement (Sakano et al., arXiv:1205.3005)."}, "notes": ["The bands, and so the gap, were made self-consistent with spin–orbit coupling, with no atom moved.", "The remaining notes are on the crystal's structure and ground state.", "The gap in r²SCAN is typically 20 to 30% too narrow, by our tests."], "values": {"r²SCAN_gap_without_the_coupling_eV": 3.44, "r²SCAN_gap_with_the_coupling_eV": 3.44, "valence_top_at": "Γ", "conduction_bottom_at": "Γ", "valence_spin_splitting_meV": 0, "valence_spin_splitting_coefficient_α_eV_Å": "under 0.05", "conduction_spin_splitting_meV": 0, "conduction_spin_splitting_coefficient_α_eV_Å": "under 0.05"}, "structure": {"cell": {"a": 14.725, "b": 5.388, "c": 5.236}, "sites": [["Ca", "8c", 0.1056, 0.0222, 0], ["Ga", "4b", 0.25, 0.5685, 0.0443], ["Al", "4a", 0, 0, 0.4926], ["O", "4b", 0.25, 0.6117, 0.4026], ["O", "8c", 0.0095, 0.7475, 0.2435], ["O", "8c", 0.1375, 0.0549, 0.4733]], "relaxed_in": "r²SCAN", "starting_structure": "a calculated one from the Open Quantum Materials Database"}, "ground_state": {"method": "r²SCAN", "program": "dft", "energy_above_hull_meV_per_atom": 0, "magnetic_order": "none"}, "notes_on_the_results": {"notes": ["Without the coupling, neither edge is a threefold level that lies clear of the other bands, so no split-off energy is given.", "Spins at the valence edge: the band's two branches lie within 1 meV of each other. Near Γ they have no splitting that is linear in k, or one with a coefficient under 0.05 eV Å.", "Spins at the conduction edge: the band's two branches lie within 1 meV of each other. Near Γ they have no splitting that is linear in k, or one with a coefficient under 0.05 eV Å."]}, "run_times": {"this_property": ["r²SCAN+SOC single point with band energies (18 atoms, 72 k-points, with a search for the band edges over many further k-points): 64 s on 16 vCPUs (AMD EPYC)."]}}